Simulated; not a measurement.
{"formula": "Ba6AlSb2", "space_group": "P-62m", "property": "magnetic ground state among collinear orders", "method": {"name": "r²SCAN+rVV10", "program": "dft", "known_error": "On metals with no moment on V to Ni or in an f shell in our tests, it told rightly whether a magnet has a net moment or is an antiferromagnet in 4 of 7, gave moments to 7 of 18 that have no magnetic order, and made weak magnets' moments several times too large. Its competing phases and elements may have used any of our builds. Put on one zero, their energies agreed within 0.13 meV per atom in nine of ten, but about one magnetic run in fifty ended in another state."}, "notes": ["The moments are spins alone, and a site's is that within a sphere whose radius is about 0.4 of its atom's shortest bond.", "A label such as Ba1 counts that element's sites, in the structure's order.", "The values with spin–orbit coupling rest on a further run, with no atom moved and the spins started along c. All the others leave it out.", "The polarisation is averaged over about 0.1 eV."], "caution": "Some of these results are doubtful; see the notes after them.", "values": {"magnetic_order": "ferromagnetic", "kind_of_order_is_decided_in_this_method": false, "net_moment_μB_per_formula_unit": 0.82, "magnetisation_T": 0.025, "site_moments_μB": {"Ba1": 0.06, "Ba2": 0.04, "Al": -0.09}, "spin_polarisation_at_fermi_level_percent": 73, "with_spin_orbit": {"net_spin_moment_μB_per_formula_unit": 0.83}, "without_it_on_the_same_k_points": {"net_spin_moment_μB_per_formula_unit": 0.84}, "list_of_orders": [{"order": "parallel spins", "energy_meV_per_magnetic_atom": 0}, {"order": "no moments", "energy_meV_per_magnetic_atom": 7.1}]}, "structure": {"cell": {"a": 9.116, "c": 5.307}, "sites": [["Ba", "3f", 0.4222, 0, 0], ["Ba", "3g", 0.7451, 0, 0.5], ["Al", "1a", 0, 0, 0], ["Sb", "2d", "1/3", "2/3", 0.5]], "relaxed_in": "r²SCAN+rVV10", "starting_structure": "a calculated one from the Alexandria database"}, "ground_state": {"method": "r²SCAN+rVV10", "program": "dft", "energy_above_hull_meV_per_atom": 28}, "notes_on_the_results": {"notes": ["By their coarse meshes of k-points, the list's energies can be several meV off.", "The magnetic order is undecided, since no order with opposed spins was tried. The values are for parallel spins. DFT often gives a metal weak moments that the real one lacks, so this one's may not be real.", "This is the lowest state found from two collinear starts. The list's distances and energies, per magnetic atom, are from rougher runs with fewer k-points, on the structure relaxed from parallel spins. With the two compared states relaxed and with the full k-points, the best other state lies 7.4 meV per magnetic atom higher. The atoms that count as magnetic here are half of the Ba and all of the Al."]}}